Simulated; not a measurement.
{"material": "amorphous SiO₂/largely crystalline HfO₂ with an oxide layer of 75% Rb and 25% Ta", "family": "dipole layers between amorphous silica and largely crystalline hafnia", "design": {"dopant": "Ta", "codopant": "Rb", "share": 75}, "added_cations_1e14_per_cm2": {"Rb": 5.44, "Ta": 1.81}, "method": "Learned potentials made this structure. NEP89 quenched the two films, and PET-MAD relaxed them, and then, with every mass set to 25 u, melted the middle of the stack at 5000 K, held it at 3200 K for 4.5 ps, cooled it to 1400 K in 9 ps and then to 100 K, and relaxed it. r²SCAN at 500 eV (PAW, Γ point, dipole correction) then relaxed it for up to 12 steps, towards 0.12 eV/Å. Atoms tagged 0 stayed where the potentials put them, and those tagged 2 moved as one body. The undoped stacks' and crystalline oxides' values were calculated beforehand in the DFT code, with the same PAW files. A threshold shift is the vacuum step of a blank, which is the same stack with a layer of HfO₂, less this stack's.", "check_against_measurements": "This method missed its check: for six elements, differences between mean shifts were 0.32 V off, where 0.25 was allowed and predicting no change gives 0.44. That supports a large change's direction, and not its size. The other quantities are unchecked. No measured shift was compared for Rb.", "limits": "There is no silicon channel, gate metal or fixed charge, and the layer was put at the interface by hand. The potentials have no explicit long-range electrostatics. PET-MAD's energies favour large dipoles more than r²SCAN's do, so it probably exaggerates differences between layers. The slab's free faces can set its gap. The melt's height is fixed by an assumed volume for each oxide, which the added thickness mostly repeats.", "note": "This is one small glass. Its step scatters from glass to glass by 0.6 to 1.2 V, depending on the layer, so only the mean of many is a prediction. A state's shares are as the DFT code divides it among the atoms, and another division would give other shares.", "zero_of_the_shifts": "The blank only adds HfO₂ to HfO₂, which should shift nothing, yet its vacuum step lies 0.26 ± 0.05 V from that of the stack with no layer, for an unknown cause. So the zero of these shifts is unsure by about that much, and those from the blank were mostly more negative than the measured ones.", "threshold_shift_of_all_cells_V": {"mean": -1.514, "standard_error": 0.102, "cells": 122, "mean_from_the_stack_with_no_layer": -1.242}, "r2SCAN": {"vacuum_step_hafnia_less_silica_eV": 0.193, "slab_gap_eV": 3.244, "highest_filled_state_shares": {"Si": 0.0, "O": 0.92, "Hf": 0.05, "Rb": 0.03, "Ta": 0.0}, "lowest_empty_state_shares": {"Si": 0.28, "O": 0.67, "Hf": 0.0, "Rb": 0.04, "Ta": 0.0}, "threshold_shift_V": -2.168, "largest_force_left_eV_per_angstrom": 0.32, "dopants": {"Rb": {"effective_coordination_number": 5.41, "oxygen_bond_angstrom": 2.893, "share_of_its_oxygens_on_Si": 0.59, "share_of_its_oxygens_on_Hf": 0.41}, "Ta": {"effective_coordination_number": 5.36, "oxygen_bond_angstrom": 1.99, "share_of_its_oxygens_on_Si": 0.08, "share_of_its_oxygens_on_Hf": 0.83}}, "Si_O_Si_bridges": 46, "oxygens_on_one_Si": 4, "O_O_bonds": 0}, "structure_from_the_learned_potentials": {"cell_angstrom": [10.5, 10.5, 30.0], "elements": "Si Si O O O Si O Si Si O O Si O O Si O O O O O O Si O O Si Si Si Si O O O Si O O O O Si O Si O O O O O Si O O O Si O O Si O Si O O Si O O O Si O Si O O O O O Si O Si O O O O Hf O Hf O Hf O O Hf O Hf Hf O O Hf O O O Hf O Hf O Hf O O O Hf O Hf O Hf Hf O Hf O O O O O O O O O O O O Hf O O O O Hf Hf O O Hf O O O Hf Hf Hf O Hf O O Hf O O O Rb Ta O Rb O O O Ta O Rb O O Rb O Rb Rb", "tags": "0110110001000111101101101011110110011101111111001001001110100000110001002121111122221222211212122111112211122121112121212212121212222122211122111111111111111111", "positions_angstrom": [[5.265, 9.789, 6.457], [7.493, 5.786, 9.462], [1.4, 6.295, 13.604], [4.364, 3.748, 6.862], [8.62, 5.486, 10.601], [1.623, 4.777, 14.174], [2.082, 4.79, 7.512], [4.171, 7.804, 8.47], [0.012, 1.104, 7.184], [3.633, 9.865, 12.206], [4.382, 6.175, 8.189], [0.307, 8.926, 6.192], [2.952, 1.602, 7.667], [9.594, 1.616, 13.409], [9.072, 8.567, 11.565], [8.245, 3.824, 13.498], [6.739, 5.838, 12.664], [5.263, 8.869, 7.834], [9.922, 3.382, 11.427], [9.445, 10.086, 11.889], [6.665, 4.502, 8.982], [3.663, 8.382, 11.535], [1.777, 2.927, 9.405], [0.81, 10.486, 6.295], [10.459, 0.286, 13.001], [8.231, 9.89, 6.429], [0.971, 6.835, 12.167], [6.392, 7.119, 11.798], [3.012, 4.28, 13.394], [1.325, 0.801, 12.234], [0.596, 0.721, 8.682], [6.847, 4.599, 13.709], [0.397, 3.808, 13.783], [3.448, 6.298, 5.821], [4.139, 8.991, 5.531], [7.522, 8.297, 12.045], [2.86, 0.752, 11.786], [6.929, 2.597, 10.939], [2.056, 1.378, 9.0], [2.178, 7.799, 11.71], [9.262, 8.32, 9.995], [0.29, 9.886, 14.229], [6.456, 6.834, 10.201], [5.524, 3.658, 13.526], [10.038, 4.713, 10.537], [3.72, 1.958, 12.414], [1.498, 8.148, 5.401], [10.365, 4.466, 8.988], [9.626, 3.17, 13.004], [6.758, 9.815, 5.77], [2.825, 8.132, 7.612], [5.936, 3.36, 10.025], [8.307, 6.558, 8.281], [2.994, 7.885, 6.004], [4.011, 8.301, 9.975], [2.894, 0.656, 10.159], [4.224, 3.516, 12.536], [8.932, 0.849, 6.82], [10.058, 7.592, 12.377], [9.318, 9.075, 5.503], [3.603, 5.219, 7.082], [0.397, 2.699, 7.073], [4.455, 2.186, 7.468], [5.073, 0.924, 6.631], [4.659, 3.991, 11.012], [0.736, 5.656, 11.104], [5.297, 2.321, 8.867], [10.45, 8.149, 7.61], [1.056, 3.74, 8.182], [4.915, 7.64, 12.264], [9.045, 8.014, 8.44], [8.076, 9.159, 7.862], [2.124, 5.66, 24.539], [4.052, 1.988, 18.819], [9.12, 5.66, 24.536], [9.134, 8.873, 18.818], [5.517, 7.022, 20.784], [3.813, 5.873, 20.418], [10.348, 7.12, 19.123], [7.347, 0.668, 20.45], [9.113, 2.85, 24.595], [2.119, 0.409, 24.545], [0.371, 1.701, 24.173], [0.375, 0.448, 22.59], [9.033, 3.284, 19.22], [9.127, 9.539, 23.076], [9.125, 0.411, 24.547], [0.37, 3.174, 22.787], [3.872, 6.95, 24.172], [9.088, 6.364, 16.712], [3.942, 7.247, 18.883], [5.622, 8.1, 24.599], [7.235, 5.959, 20.594], [5.618, 0.409, 24.532], [2.231, 8.52, 19.126], [7.38, 0.442, 22.589], [2.123, 4.287, 23.068], [9.205, 4.764, 20.838], [0.908, 4.759, 18.714], [0.311, 2.283, 18.999], [5.582, 3.271, 19.168], [5.599, 9.697, 20.939], [9.118, 4.285, 23.07], [7.358, 5.696, 22.589], [0.555, 5.788, 20.491], [3.934, 0.601, 20.403], [8.907, 3.848, 17.281], [5.615, 4.289, 23.072], [2.124, 2.852, 24.596], [0.555, 9.857, 18.93], [2.122, 8.102, 24.597], [8.985, 9.546, 17.081], [2.176, 9.778, 20.931], [7.376, 2.146, 18.939], [7.377, 8.42, 22.787], [9.094, 1.815, 20.733], [5.617, 5.658, 24.55], [9.137, 9.81, 20.796], [3.86, 0.44, 22.584], [1.682, 7.635, 17.309], [5.623, 9.531, 23.068], [5.615, 2.85, 24.596], [2.107, 7.091, 20.597], [3.873, 8.416, 22.779], [7.085, 9.916, 18.867], [3.867, 1.7, 24.165], [0.456, 6.072, 17.22], [3.869, 3.164, 22.771], [5.577, 4.521, 20.884], [7.371, 6.949, 24.173], [0.375, 8.42, 22.777], [0.377, 5.697, 22.584], [7.365, 3.17, 22.777], [0.385, 0.711, 20.441], [0.375, 6.953, 24.167], [2.124, 9.538, 23.07], [3.876, 5.693, 22.588], [5.713, 8.372, 19.263], [5.635, 1.766, 20.721], [3.918, 9.712, 18.874], [7.368, 1.703, 24.168], [9.127, 8.1, 24.599], [2.123, 4.532, 20.967], [7.4, 4.733, 19.077], [6.826, 1.108, 16.502], [2.258, 3.062, 18.842], [6.022, 3.837, 17.221], [10.469, 1.324, 16.34], [2.195, 2.63, 17.142], [6.431, 6.763, 17.626], [1.538, 5.065, 15.752], [7.41, 5.23, 17.061], [6.894, 5.285, 15.16], [4.106, 5.694, 16.436], [7.721, 7.614, 19.722], [3.755, 4.467, 18.941], [8.528, 8.222, 14.91], [2.204, 1.76, 20.427], [2.587, 9.174, 15.227], [6.694, 0.111, 10.12]]}, "structure_after_r2SCAN": {"cell_angstrom": [10.5, 10.5, 30.0], "elements": "Si Si O O O Si O Si Si O O Si O O Si O O O O O O Si O O Si Si Si Si O O O Si O O O O Si O Si O O O O O Si O O O Si O O Si O Si O O Si O O O Si O Si O O O O O Si O Si O O O O Hf O Hf O Hf O O Hf O Hf Hf O O Hf O O O Hf O Hf O Hf O O O Hf O Hf O Hf Hf O Hf O O O O O O O O O O O O Hf O O O O Hf Hf O O Hf O O O Hf Hf Hf O Hf O O Hf O O O Rb Ta O Rb O O O Ta O Rb O O Rb O Rb Rb", "tags": "0110110001000111101101101011110110011101111111001001001110100000110001002121111122221222211212122111112211122121112121212212121212222122211122111111111111111111", "positions_angstrom": [[5.265, 9.789, 6.457], [7.576, 5.729, 9.502], [1.449, 6.023, 13.721], [4.364, 3.748, 6.862], [8.704, 5.37, 10.631], [1.878, 4.482, 14.122], [2.082, 4.79, 7.512], [4.171, 7.804, 8.47], [0.012, 1.104, 7.184], [3.746, 9.757, 12.143], [4.382, 6.175, 8.189], [0.307, 8.926, 6.192], [2.952, 1.602, 7.667], [9.66, 1.473, 13.367], [9.271, 8.464, 11.59], [8.495, 3.804, 13.277], [6.914, 5.855, 13.007], [5.263, 8.869, 7.834], [10.104, 3.2, 11.333], [9.719, 9.98, 11.8], [6.665, 4.502, 8.982], [3.826, 8.244, 11.59], [1.797, 2.932, 9.389], [0.81, 10.486, 6.295], [10.562, 0.142, 13.053], [8.231, 9.89, 6.429], [1.15, 6.632, 12.263], [6.608, 7.032, 11.971], [3.229, 4.166, 13.236], [1.517, 0.702, 12.483], [0.596, 0.721, 8.682], [7.118, 4.432, 13.804], [0.647, 3.528, 13.694], [3.448, 6.298, 5.821], [4.139, 8.991, 5.531], [7.757, 8.203, 12.169], [2.979, 0.658, 11.82], [7.088, 2.515, 10.805], [2.056, 1.378, 9.0], [2.424, 7.519, 11.853], [9.298, 8.242, 10.001], [0.19, 9.715, 14.292], [6.601, 6.721, 10.378], [5.762, 3.554, 13.503], [10.128, 4.606, 10.562], [3.965, 1.829, 12.349], [1.498, 8.148, 5.401], [10.365, 4.466, 8.988], [9.825, 3.002, 12.917], [6.758, 9.815, 5.77], [2.825, 8.132, 7.612], [6.038, 3.308, 9.984], [8.307, 6.558, 8.281], [2.994, 7.885, 6.004], [4.083, 8.23, 9.999], [2.831, 0.641, 10.192], [4.471, 3.386, 12.5], [8.932, 0.849, 6.82], [10.287, 7.487, 12.362], [9.318, 9.075, 5.503], [3.603, 5.219, 7.082], [0.397, 2.699, 7.073], [4.455, 2.186, 7.468], [5.073, 0.924, 6.631], [4.847, 3.938, 11.006], [0.856, 5.495, 11.163], [5.297, 2.321, 8.867], [10.45, 8.149, 7.61], [1.056, 3.74, 8.182], [5.125, 7.608, 12.315], [9.045, 8.014, 8.44], [8.076, 9.159, 7.862], [3.088, 4.662, 24.681], [4.987, 1.024, 18.948], [10.084, 4.662, 24.678], [10.049, 7.88, 18.972], [6.446, 6.037, 20.951], [4.751, 4.888, 20.583], [11.022, 5.987, 19.292], [8.314, -0.302, 20.591], [10.077, 1.853, 24.737], [3.083, -0.588, 24.687], [1.335, 0.704, 24.315], [1.339, -0.55, 22.731], [9.993, 2.336, 19.388], [10.091, 8.541, 23.218], [10.089, -0.587, 24.689], [1.334, 2.176, 22.929], [4.836, 5.952, 24.313], [9.792, 5.534, 16.676], [4.874, 6.267, 19.064], [6.586, 7.102, 24.74], [8.167, 4.986, 20.746], [6.582, -0.589, 24.674], [3.211, 7.526, 19.28], [8.344, -0.555, 22.731], [3.087, 3.289, 23.21], [10.131, 3.733, 20.991], [1.859, 3.774, 18.884], [1.24, 1.276, 19.081], [6.541, 2.305, 19.282], [6.57, 8.748, 21.084], [10.081, 3.287, 23.211], [8.322, 4.698, 22.731], [1.488, 4.788, 20.64], [4.89, -0.372, 20.544], [10.005, 3.218, 17.504], [6.579, 3.292, 23.214], [3.088, 1.854, 24.738], [1.491, 8.802, 19.104], [3.086, 7.104, 24.739], [10.023, 8.528, 17.206], [3.155, 8.792, 21.062], [8.37, 1.2, 19.04], [8.34, 7.422, 22.928], [10.062, 0.855, 20.877], [6.581, 4.66, 24.692], [10.094, 8.84, 20.934], [4.824, -0.557, 22.726], [2.461, 6.521, 17.618], [6.587, 8.533, 23.21], [6.579, 1.852, 24.738], [2.997, 6.1, 20.721], [4.837, 7.418, 22.92], [8.068, 8.95, 18.999], [4.831, 0.702, 24.307], [1.076, 5.047, 17.428], [4.833, 2.166, 22.912], [6.531, 3.534, 21.014], [8.335, 5.951, 24.315], [1.339, 7.422, 22.918], [1.34, 4.699, 22.726], [8.329, 2.172, 22.919], [1.332, -0.288, 20.571], [1.339, 5.956, 24.309], [3.088, 8.54, 23.212], [4.84, 4.695, 22.729], [6.644, 7.399, 19.441], [6.604, 0.81, 20.811], [4.889, 8.749, 19.019], [8.332, 0.706, 24.309], [10.091, 7.102, 24.741], [3.076, 3.526, 21.102], [8.302, 3.807, 19.178], [7.781, -0.013, 16.679], [3.204, 2.111, 19.0], [7.004, 2.872, 17.297], [11.276, 1.216, 16.211], [3.16, 1.835, 17.259], [7.26, 5.871, 17.859], [2.047, 4.42, 15.698], [8.222, 4.416, 17.197], [7.364, 4.725, 15.348], [4.722, 4.646, 16.592], [8.61, 6.679, 19.926], [4.718, 3.494, 19.095], [8.948, 7.447, 15.043], [3.138, 0.776, 20.547], [2.022, 8.498, 15.813], [6.756, 0.013, 10.294]]}, "run_times": ["melt and quench of 2 cells with the learned potential PET-MAD, 64 runs (160 atoms): 2,483 to 6,581 s each on 4 vCPUs (AMD EPYC, Intel Xeon).", "r²SCAN relaxation, 122 runs (160 atoms): 119 to 1,539 s each on 16 vCPUs (AMD EPYC, Intel Xeon).", "HSE06 single point, 3 runs (160 atoms): 380 to 467 s each on 16 vCPUs (AMD EPYC)."]}